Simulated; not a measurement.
{"material": "amorphous Ge₃₈Sb₂₂Te₄₀", "nominal_atomic_percent": {"Ge": 38.0, "Sb": 22.0, "Te": 40.0}, "how_its_cells_were_made": "A learned potential (a NEP) cooled 6 melts of about 100 atoms (starting temperature 1200 K) at 0.7 to 2.1 K/ps, under 0.3 GPa, and another, PET-MAD, annealed them. VASP, in r²SCAN+rVV10 without spin, then relaxed each glass's atoms and volume at 0 K. The melts were cooled under a load, which was chosen to bring six trial glasses near their measured densities. So fast a quench leaves more disorder than a real glass has, and the composition may really crystallise or unmix.", "cells": 6, "density": {"method": "The volume that VASP's r²SCAN+rVV10 gave after the learned potential's quench.", "known_error": "It was about 4% under the measured density in 32 chalcogenide glasses and films.", "g_per_cm3": 5.63}, "thermal_conductivity": {"method": "Calculated by the harmonic theory of Allen and Feldman, in r²SCAN+rVV10 without spin, by our plane-wave PAW DFT code. That relaxed each cell's atoms again at its volume, to 0.003 eV/Å, and found its force constants by perturbation theory, at 300 eV and Γ. They were interpolated to 4×4×4 wavevectors. The long-ranged forces of the Born charges are left out in every cell, where the filled and empty levels at that k-point, which may be a defect's, lie within 0.5 eV, and the levels there are smeared by 0.05 eV. A mode's diffusivity sums its couplings to the others by the heat flux, and we gave that sum's delta function a Gaussian's standard deviation of 0.32 to 0.33 meV, which is four spacings of the lower half of the modes. The modes have Bose–Einstein statistics, and the structure is frozen at every temperature. Anharmonicity, the long free paths of sound waves, any electrons' heat and a film's interfaces are left out.", "known_error": "It usually reads low, and it failed its check on changes. For about 35 chalcogenide glasses and films at room temperature, it gave a median of about 0.75 of the measured value, and 0.6 to 1.15 for eight in ten. Most bulk selenides read about 0.7, as did Ge₂Sb₂Te₅, the best-measured film, while one laboratory's films and two Te-rich glasses mostly read high. It followed the changes among bulk Ge–Ga–Se glasses, but among like tellurides it did worse than assuming none. Other temperatures are unchecked, and many such glasses soften or crystallise below 600 K.", "numerical_tests": "In tests on about ten chalcogenide cells, another k-point moved the value at 300 K by up to 4%, and the recommended 500 eV by about 1% at most. Leaving out the Born charges' forces lowered it by 2 to 6%. VASP's force constants, with our own sum, gave 7% more in one cell. Twice the atoms moved GeSe₂'s by −1 ± 3%.", "at_300_k_w_per_m_k": 0.159, "its_standard_error_over_the_cells": 0.002, "by_cell_at_300_k_w_per_m_k": {"1": 0.157, "2": 0.151, "3": 0.16, "4": 0.164, "5": 0.166, "6": 0.153}, "thermal_diffusivity_at_300_k_mm2_per_s": 0.123, "by_temperature_w_per_m_k": {"100 K": 0.148, "150 K": 0.154, "200 K": 0.157, "250 K": 0.158, "300 K": 0.159, "400 K": 0.159, "500 K": 0.16, "600 K": 0.16}}, "minimum_thermal_conductivity": {"method": "Cahill and Pohl's formula, for comparison, with the speeds of sound from Voigt's averages of VASP's r²SCAN+rVV10 elastic constants. For those a learned potential proposed how the ions follow a strain.", "known_error": "It reads high. For about 35 chalcogenides, the value at 300 K was a median 1.3 times the measured one, and 1.1 to 2.1 for eight in ten. Such cells' Young's moduli average about 14% under the measured ones, so the speeds are probably a little low.", "longitudinal_and_transverse_speeds_km_per_s": [2.64, 1.47], "at_300_k_w_per_m_k": 0.31, "at_high_temperature_w_per_m_k": 0.31}, "thermodynamics": {"method": "Our harmonic sums over the same r²SCAN+rVV10 modes of our DFT code, at constant volume.", "known_error": "They weren't checked against measurements. They leave out anharmonicity, expansion, the glass transition and the configurational entropy.", "heat_capacity_j_per_g_k": {"100 K": 0.184, "150 K": 0.209, "200 K": 0.22, "250 K": 0.226, "300 K": 0.229, "400 K": 0.232, "500 K": 0.234, "600 K": 0.235}, "vibrational_entropy_at_300_k_j_per_k_and_mole_of_atoms": 45.1, "zero_point_energy_mev_per_atom": 21.5}, "vibrations": {"method": "Our sums over the same harmonic r²SCAN+rVV10 modes and Allen–Feldman diffusivities of our DFT code, with the cells pooled. A participation ratio is 1 where all atoms share a mode's energy equally.", "known_error": "They weren't checked against measurements. In four cells of various glasses, VASP's wavenumbers agreed within about 5 cm⁻¹ (root mean square). So small a cell describes the lowest band poorly, and overstates a localised mode's participation ratio.", "columns": ["per cent of the modes", "their mean diffusivity in mm²/s", "per cent of the conductivity at 300 K", "their mean participation ratio at Γ"], "by_wavenumber_per_cm": {"0 to 20": [1.8, 0.626, 9.6, 0.26], "20 to 40": [9.5, 0.301, 24.0, 0.43], "40 to 60": [14.7, 0.219, 27.0, 0.48], "60 to 80": [15.1, 0.16, 20.2, 0.48], "80 to 100": [9.3, 0.091, 6.9, 0.37], "100 to 120": [5.4, 0.057, 2.5, 0.2], "120 to 140": [7.2, 0.055, 3.2, 0.23], "140 to 160": [9.2, 0.045, 3.3, 0.22], "160 to 180": [7.8, 0.025, 1.5, 0.16], "180 to 200": [5.4, 0.014, 0.6, 0.1], "200 to 220": [6.4, 0.013, 0.6, 0.08], "220 to 240": [4.0, 0.009, 0.3, 0.06], "240 to 260": [2.6, 0.009, 0.2, 0.06], "260 to 280": [1.4, 0.004, 0.0, 0.05], "280 to 300": [0.1, 0.004, 0.0, 0.04]}}, "notes_on_the_results": {"remarks": ["1 of the 6 melts showed Bragg peaks at first, and ended amorphous only when cooled again, faster."]}, "run_times": ["r²SCAN+rVV10 relaxation, perturbation theory and Allen–Feldman sums in our DFT code, 6 runs (100 atoms): 958 to 1,290 s each on 16 vCPUs (AMD EPYC, Intel Xeon)."]}